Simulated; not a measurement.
{"material": "amorphous Ga₂O₃", "defect": "Gd in place of Ga", "method": "These results are calculated by density functional theory, in the hybrid HSE06 unless a key names another functional. The film is modelled by 6 periodic cells, with no surface, which were chosen from 8 for a low energy and a wide gap. First the learned potential PET-MAD-S 1.6 quenched them from the melt at about 50 K/ps, with springs to keep hot anions from pairing. r²SCAN then aged each by keeping whichever of over 100 local disturbances lowered it, and r²SCAN+rVV10 relaxed it to zero stress. Plain r²SCAN then relaxed its atoms once more. Each site is a random Ga atom of a cell. The film only relaxes about the defect, and isn't melted or annealed with it, so an impurity that was there during growth may be bonded otherwise. Our plane-wave PAW DFT code relaxed each charge at fixed volume and spin, first in r²SCAN (500 eV) from distorted starts and from the neighbouring charges' structures, and then in HSE06 (450 eV) from the best of those, at the k-point (¼, ¼, ¼), with Γ too for the band edges. Spin–orbit coupling and zero-point motion are left out. Charged cells have Kumagai and Oba's correction, and vertical levels that of Gake et al., both in our own code, with the film's dielectric constants from perturbation theory in r²SCAN, at Γ in one to three of its cells.", "known_error": "In our tests, mostly on vacancies, H and main-group guests in oxides and nitrides, a site's thermodynamic level in HSE06 moved by 0.05 eV in VASP at the same structures (root mean square), by 0.2 in a cell four times as large, and by 0.2 with 60% more starts, which moved a mean of six sites by 0.1. Most hardly moved, and a few by 1 eV or more. Those starts moved HSE06's vertical levels by 0.4 eV, and formation energies in both HSE06 and r²SCAN by 0.2, apart from two sites in Si₃N₄. Where we compared them, HSE06's gaps of such cells lay from about 1.5 eV under measured ones (SiO₂ and AlN) to about 1 over (Nb₂O₅), so whether a level near an edge is in a real film's gap isn't settled.", "check_against_measurements": "In HSE06, eleven vertical levels in amorphous oxides were 0.9 eV from measured absorption, photoemission and detrapping energies (root mean square), which misses our bar of 0.6, though an absorption also has the attraction that these leave out. The error in a change was 1.2 eV, against 2.1 for predicting none. HSE06's thermodynamic levels in two silicate glasses failed against redox potentials in melts: under 80% of pairs were in order, and changes were worse than predicting none. A melt compensates each charge and these cells don't, and the errors follow the defect's charge, by about 1 eV for each unit.", "warnings": ["Where a relaxed state has an unpaired hole on the film's anions, its spin was only tried parallel to the 4f shell's."], "definitions": "A level is the Fermi level at which two relaxed charges are equal in energy, whatever barrier lies between them. A vertical level keeps the atoms of its first charge, and has no attraction between electron and hole. Each method's edges are its own highest filled and lowest empty levels of the same cell with nothing added. They can be tail states, and they and the film's own traps can lie on the miscoordinated atoms that a fast quench leaves. U is the level at which a charge gains an electron less that at which it loses one. It is given only at sites where every carrier is on or beside the defect, and the spin on the Gd changes in both steps with no bond between anions made or broken, so its mean needn't be the difference of the mean levels. A carrier counts as spread if under about half of it lies in a sphere of 15 atoms' volume. So small a cell can't hold a shallow, hydrogen-like state. A state with no unpaired electron is spin-restricted. Each method has its own state of each charge, which is the lowest that it found, except that one with a spread carrier has to be 0.7 eV lower to count, and one with a carrier trapped elsewhere 0.5 eV. Charges that weren't tried can be lower, as the film itself can trap further carriers. A bond is any contact within 0.45 Å of the covalent radii's sum that no third atom bridges at over 80°. Formation energies have the Fermi level at the method's own valence edge, and exchange atoms with hcp Gd and α-Ga. They leave out what the glass itself gained, where undoing the defect shows a gain. If the Gd held all the change, its formal valence would be the charge plus 3. An atom's spin or share is that in its Voronoi cell.", "charges_tried": ["+1", "0", "−1"], "site": "1 of 6", "place_angstrom": [9.3, 7.79, 1.32], "bonds_of_the_Ga_that_was_there_in_r2scan": "O at 1.80, O at 1.83, O at 1.84, O at 1.84 Å", "the_host_cells_atoms_by_number_of_bonds_in_r2scan": {"Ga": {"4": 16, "5": 20, "6": 6}, "O": {"2": 1, "3": 50, "4": 12}}, "structure_before_relaxing_made_from_the_r2scan_host": {"lattice_angstrom": [[11.111, 0.098, 0.059], [0.102, 10.433, 0.263], [0.052, 0.265, 10.515]], "positions_angstrom": {"Ga1": [1.2, 8.9, 10.68], "Ga2": [6.72, 6.31, 1.29], "Ga3": [4.69, 10.46, 4.02], "Ga4": [2.4, 1.36, 5.32], "Ga5": [0.75, 6.71, 3.29], "Ga6": [3.93, 7.1, 3.35], "Ga7": [7.64, 6.76, 4.57], "Ga8": [7.87, 10.58, 6.47], "Ga9": [4.87, 10.24, 7.3], "Ga10": [8.64, 5.41, 9.49], "Ga11": [9.61, 8.95, 4.11], "Ga12": [8.02, 1.93, 9.23], "Ga13": [0.39, 2.63, 6.72], "Ga14": [7.77, 4.08, 3.4], "Ga15": [0.97, 6.97, 7.98], "Ga16": [3.79, 9.96, 0.9], "Ga17": [10.51, 0.43, 1.22], "Ga18": [8.23, 3.24, 6.55], "Ga19": [3.12, 8.26, 6.11], "Ga20": [4.16, 3.68, 3.56], "Ga21": [2.59, 4.76, 1.36], "Ga22": [6.22, 7.37, 7.66], "Ga23": [4.3, 7.14, -0.04], "Ga24": [2.93, 4.66, 9.01], "Ga25": [0.08, 9.61, 6.34], "Ga26": [8.02, 1.29, 3.11], "Ga27": [6.53, 9.09, 2.54], "Ga28": [5.93, 2.19, 5.08], "Ga29": [11.17, 5.56, 0.23], "Ga30": [2.01, 1.66, 2.13], "Ga31": [10.14, 5.52, 5.84], "Ga32": [9.03, 7.78, 7.33], "Ga33": [10.0, 10.26, 9.36], "Ga34": [2.04, 0.91, 8.44], "Ga35": [4.84, 1.81, 9.4], "Ga36": [6.63, 9.51, 9.96], "Ga37": [2.34, 5.07, 5.67], "Ga38": [6.11, 4.3, 9.17], "Ga39": [0.19, 2.93, 9.98], "Ga40": [1.76, 9.59, 3.54], "Ga41": [5.45, 4.99, 6.27], "O42": [0.67, 5.65, 4.84], "O43": [8.42, 4.74, 5.06], "O44": [9.87, 1.63, 9.94], "O45": [1.35, 1.06, 3.73], "O46": [4.57, 8.45, 7.22], "O47": [9.44, 6.3, 0.33], "O48": [6.98, 5.29, 10.53], "O49": [6.32, 3.35, 6.48], "O50": [10.19, 9.11, 7.94], "O51": [9.38, 10.47, 2.79], "O52": [3.31, 0.21, 2.27], "O53": [7.96, 6.62, 8.27], "O54": [5.05, 6.97, 1.65], "O55": [0.92, 10.22, 9.39], "O56": [5.86, 0.36, 5.68], "O57": [6.41, 2.52, 10.02], "O58": [6.35, 0.44, 2.95], "O59": [6.27, 6.57, 5.77], "O60": [1.62, 4.32, 10.32], "O61": [8.36, 1.51, 7.41], "O62": [7.78, 8.47, 3.81], "O63": [10.22, 7.58, 2.89], "O64": [8.16, 10.44, 9.82], "O65": [10.25, 4.5, 9.85], "O66": [0.38, 8.89, 4.62], "O67": [3.64, 5.74, 10.38], "O68": [8.52, 2.85, 2.34], "O69": [0.92, 5.52, 1.83], "O70": [4.03, 4.3, 5.38], "O71": [4.33, 3.49, 8.84], "O72": [3.28, 6.74, 5.17], "O73": [3.1, 8.75, 10.64], "O74": [2.18, 5.53, 7.55], "O75": [7.44, 8.9, 7.27], "O76": [5.54, 0.32, 8.58], "O77": [3.28, 0.93, 7.07], "O78": [2.23, 7.81, 2.95], "O79": [1.09, 9.78, 1.73], "O80": [7.93, 3.86, 8.5], "O81": [5.6, 9.77, 0.94], "O82": [10.49, 6.39, 7.51], "O83": [9.42, 10.05, 5.62], "O84": [0.97, 7.19, 9.83], "O85": [3.13, 3.08, 2.04], "O86": [3.21, 1.14, 9.99], "O87": [0.48, 1.89, 1.13], "O88": [9.24, 7.21, 5.5], "O89": [3.11, 9.82, 5.07], "O90": [5.81, 7.92, 9.49], "O91": [5.99, 3.47, 3.66], "O92": [4.11, 1.82, 4.41], "O93": [7.49, 8.07, 1.14], "O94": [7.46, 5.83, 2.9], "O95": [3.5, 5.32, 2.93], "O96": [1.15, 2.55, 8.43], "O97": [0.75, 0.82, 6.42], "O98": [10.28, 9.09, 0.47], "O99": [5.37, 5.64, 8.01], "O100": [1.76, 3.19, 5.65], "O101": [7.83, 1.84, 4.92], "O102": [1.56, 8.43, 7.06], "O103": [5.03, 8.63, 3.61], "O104": [10.06, 3.75, 6.6], "Gd105": [9.3, 7.79, 1.32]}}, "gap_in_hse06_ev": 3.86, "gap_in_r2scan_ev": 2.68, "levels": [{"charges": "+1/0", "above_valence_edge_in_hse06_ev": 0.64, "below_conduction_edge_in_hse06_ev": 3.22, "above_valence_edge_in_r2scan_ev": -0.04, "notes_on_hse06": ["Here a carrier lies mainly on the film's atoms beyond the defect's first neighbours at charge +1, in a trap that the film has anyway or that the defect made."]}, {"charges": "0/−1", "above_valence_edge_in_hse06_ev": null, "below_conduction_edge_in_hse06_ev": null, "notes_on_hse06": ["Here there is no value, as a carrier is spread over the cell at charge −1."]}], "states_in_hse06": [{"charge": "+1", "unpaired_electrons": 8, "carriers": "some trapped elsewhere in the film", "lowest_of_the_charges_tried_at_fermi_levels": "below 0.64 eV", "formation_energy_in_r2scan_ev": -2.23, "correction_included_in_hse06_ev": 0.36, "bonds_of_the_added_Gd": "O at 2.10, O at 2.12, O at 2.15, O at 2.16, O at 2.45, O at 2.80, O at 2.89 Å", "atoms_with_most_spin": [{"atom": "Gd105", "spin": 6.96}, {"atom": "O72", "spin": 0.57, "from_the_added_atom_angstrom": 6.3, "bonds": "Ga at 1.84, Ga at 2.01, Ga at 2.20 Å"}, {"atom": "O78", "spin": 0.41, "from_the_added_atom_angstrom": 4.6, "bonds": "Ga at 1.88, Ga at 1.89, Ga at 2.00 Å"}], "other_minima": [{"uncorrected_energy_over_this_in_hse06_ev": 0.24, "unpaired_electrons": 8}, {"uncorrected_energy_over_this_in_hse06_ev": 0.56, "unpaired_electrons": 8, "carriers": "on or beside the defect"}], "unpaired_electrons_tried_in_either_method": [8], "starts": {"HSE06": 3, "r²SCAN": 9}, "largest_force_ev_per_angstrom": 0.025, "relaxed_positions_of_atoms_that_moved_over_0.15_angstrom": {"Ga2": [6.56, 6.26, 1.2], "Ga5": [0.86, 6.52, 3.37], "Ga11": [9.67, 8.84, 4.33], "Ga17": [10.65, 0.33, 1.32], "Ga18": [8.23, 3.11, 6.65], "Ga37": [2.31, 4.94, 5.75], "O42": [0.71, 5.55, 4.94], "O43": [8.51, 4.93, 4.86], "O54": [4.89, 6.9, 1.57], "O62": [7.89, 8.36, 3.6], "O63": [10.37, 7.39, 3.26], "O66": [0.41, 9.02, 4.76], "O72": [3.2, 6.84, 5.08], "O78": [2.27, 7.76, 3.3], "O79": [1.18, 9.6, 1.84], "O81": [5.52, 9.94, 0.92], "O87": [0.56, 1.77, 1.08], "O90": [5.69, 7.95, 9.42], "O93": [7.11, 8.06, 1.02], "O94": [7.47, 5.84, 2.73], "O98": [10.41, 9.22, 0.44], "Gd105": [9.18, 7.87, 1.58]}}, {"charge": "0", "unpaired_electrons": 7, "carriers": "on or beside the defect", "lowest_of_the_charges_tried_at_fermi_levels": "above 0.64 eV", "formation_energy_in_r2scan_ev": -2.27, "bonds_of_the_added_Gd": "O at 2.10, O at 2.11, O at 2.15, O at 2.15, O at 2.44, O at 2.78, O at 2.92 Å", "atoms_with_most_spin": [{"atom": "Gd105", "spin": 6.96}], "unpaired_electrons_tried_in_either_method": [7], "starts": {"HSE06": 1, "r²SCAN": 8}, "largest_force_ev_per_angstrom": 0.042, "relaxed_positions_of_atoms_that_moved_over_0.15_angstrom": {"Ga2": [6.5, 6.26, 1.23], "Ga5": [0.89, 6.58, 3.33], "Ga11": [9.69, 8.84, 4.32], "Ga18": [8.25, 3.12, 6.67], "O43": [8.55, 4.95, 4.81], "O54": [4.84, 6.89, 1.65], "O62": [7.89, 8.36, 3.6], "O63": [10.37, 7.42, 3.22], "O66": [0.42, 9.02, 4.73], "O81": [5.49, 9.95, 0.93], "O93": [7.07, 8.06, 1.05], "O94": [7.45, 5.83, 2.73], "O98": [10.39, 9.21, 0.42], "Gd105": [9.15, 7.9, 1.57]}}, {"charge": "−1", "unpaired_electrons": 8, "carriers": "some spread over the cell", "bonds_of_the_added_Gd": "O at 2.11, O at 2.11, O at 2.14, O at 2.15, O at 2.43, O at 2.77, O at 2.93 Å", "atoms_with_most_spin": [{"atom": "Gd105", "spin": 6.97}], "unpaired_electrons_tried_in_either_method": [8], "starts": {"HSE06": 2, "r²SCAN": 9}, "largest_force_ev_per_angstrom": 0.01, "relaxed_positions_of_atoms_that_moved_over_0.15_angstrom": {"Ga2": [6.49, 6.25, 1.23], "Ga5": [0.89, 6.58, 3.32], "Ga11": [9.69, 8.84, 4.31], "Ga18": [8.25, 3.1, 6.68], "O43": [8.55, 4.95, 4.8], "O54": [4.82, 6.89, 1.64], "O61": [8.36, 1.41, 7.53], "O62": [7.88, 8.36, 3.6], "O63": [10.37, 7.41, 3.21], "O64": [8.14, 10.39, 9.97], "O66": [0.42, 9.01, 4.72], "O81": [5.49, 9.95, 0.93], "O93": [7.06, 8.05, 1.04], "O94": [7.44, 5.83, 2.73], "O95": [3.37, 5.28, 3.0], "O98": [10.39, 9.21, 0.41], "Gd105": [9.14, 7.91, 1.56]}}]}